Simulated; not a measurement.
{"formula": "C14H10Cl3NO4", "space_group": "C2", "property": "relaxed structure and formation energy", "method": {"name": "r²SCAN+rVV10", "program": "dft", "known_error": "On molecular and organic crystals with hydrogen in our tests, none with a Hubbard U, it put 14 formation energies 0.1 eV per atom below their measured enthalpies, and made volumes 5% too small, on average. Its competing phases and elements may have used any of our builds. Put on one zero, their energies agreed within 0.13 meV per atom in nine of ten, but about one magnetic run in fifty ended in another state."}, "notes": ["The hull is built from a list of measured and predicted phases of these elements, in the same method. Most of those were relaxed by a learned potential and then loosely by DFT, which in a few left the potential's cell as it was.", "The formation energy leaves out zero-point energy, which matters with so much hydrogen, and in our tests those of compounds rich in N–H bonds lay 0.06 to 0.19 eV per atom below their measured enthalpies.", "The cohesive energy is relative to free atoms, and not to free molecules.", "An organic compound can lie far above the hull and still keep, since its bonds change only over high barriers.", "The groups are judged by their atoms' distances, and leave out bonds to metals.", "A label such as C1 counts that element's sites, in the structure's order.", "The formation energy is relative to graphite, H₂ molecules, O₂ molecules, N₂ molecules and Cl₂ molecules.", "Our list of phases has no other structure of this formula, so none was compared.", "In a crystal of molecules, the gap in r²SCAN+rVV10 was typically 35 to 45% narrower than by G₀W₀ in our tests."], "values": {"formation_energy_eV_per_atom": -0.331, "energy_above_hull_meV_per_atom": 233, "cohesive_energy_eV_per_atom": 5.06, "band_gap_eV": 3.35, "gap_is_direct": true, "least_direct_gap_eV": 3.35, "density_g_per_cm3": 1.68, "volume_Å3_per_atom": 11.17, "magnetic_order": "none", "covalent_groups_of_non_metals_per_formula_unit": {"C8H3Cl2O4": 1, "C6H7ClN": 1}, "dimensions_of_bonding": 0, "is_polar": true, "nearest_neighbours_Å": {"H–N": 1.03, "H–O": 1.06, "C–H": 1.08, "C–O": 1.23, "C–C": 1.38, "C–Cl": 1.72}, "neighbours": {"C1, C2, C10, C12, C13 and C14": "1 H at 1.08 to 1.09 Å and 2 C at 1.38 to 1.39 Å (C–C–C 119 to 121°)", "C3 and C5": "3 C at 1.39 to 1.51 Å", "C4, C6 and C11": "2 C at 1.38 to 1.40 Å (119 to 122° apart) and 1 Cl at 1.72 to 1.74 Å", "C7 and C8": "2 O at 1.23 to 1.31 Å (124 to 126° apart) and 1 C at 1.49 to 1.51 Å", "C9": "2 C at 1.39 Å and 1 N at 1.45 Å", "H1, H2, H5, H7, H9 and H10": "1 C at 1.08 to 1.09 Å", "H3 and H4": "1 N at 1.03 to 1.04 Å, facing 1 O at 1.76 to 1.84 Å (N–H···O 161 to 173°)", "H6": "1 N at 1.04 Å, facing 1 O at 1.73 Å (N–H···O 173°)", "H8": "1 O at 1.06 Å, facing 1 O at 1.42 Å (O–H···O 178°)", "O1, O2 and O4": "1 C at 1.23 to 1.28 Å", "O3": "1 H at 1.06 Å and 1 C at 1.31 Å", "N": "3 H (1 at 1.03 and 2 at 1.04 Å) and 1 C at 1.45 Å", "Cl1, Cl2 and Cl3": "1 C at 1.72 to 1.74 Å"}, "lowest_mixture_of_other_formulas": [{"formula": "C", "share_of_atoms": 0.406}, {"formula": "(H3O)Cl", "space_group": "R3m", "share_of_atoms": 0.312, "formation_energy_eV_per_atom": -0.969, "structure_is_from": "the Materials Project"}, {"formula": "NH4Cl", "space_group": "P-43m", "share_of_atoms": 0.188, "formation_energy_eV_per_atom": -0.706, "structure_is_from": "the Materials Project"}, {"formula": "CO2", "space_group": "Pa-3", "share_of_atoms": 0.094, "formation_energy_eV_per_atom": -1.384, "structure_is_from": "the Materials Project"}], "energy_above_that_mixture_meV_per_atom": 233}, "structure": {"cell": {"a": 12.611, "b": 7.531, "c": 15.915, "beta": 108.94}, "sites": [["C", "4c", 0.0111, 0, 0.2297], ["C", "4c", 0.013, 0.6397, 0.7459], ["C", "4c", 0.0451, 0.745, 0.3261], ["C", "4c", 0.0476, 0.8942, 0.8419], ["C", "4c", 0.0583, 0.9269, 0.3137], ["C", "4c", 0.0589, 0.712, 0.8299], ["C", "4c", 0.0969, 0.6555, 0.413], ["C", "4c", 0.1206, 0.0491, 0.3886], ["C", "4c", 0.183, 0.1925, 0.6696], ["C", "4c", 0.1923, 0.0128, 0.6545], ["C", "4c", 0.2082, 0.4755, 0.1903], ["C", "4c", 0.2179, 0.6554, 0.1746], ["C", "4c", 0.2273, 0.2647, 0.7541], ["C", "4c", 0.2473, 0.9031, 0.7253], ["H", "4c", 0.0197, 0.1404, 0.2184], ["H", "4c", 0.0192, 0.4982, 0.7364], ["H", "4c", 0.056, 0.3635, 0.5962], ["H", "4c", 0.1128, 0.2391, 0.5347], ["H", "4c", 0.157, 0.9595, 0.588], ["H", "4c", 0.1844, 0.412, 0.5935], ["H", "4c", 0.1827, 0.7093, 0.1082], ["H", "4c", 0.2185, 0.678, 0.5277], ["H", "4c", 0.2212, 0.4061, 0.7646], ["H", "4c", 0.244, 0.263, 0.2857], ["O", "4c", 0.069, 0.5065, 0.4292], ["O", "4c", 0.0703, 0.1092, 0.4374], ["O", "4c", 0.1766, 0.7487, 0.4689], ["O", "4c", 0.2213, 0.0855, 0.3931], ["N", "4c", 0.1303, 0.3081, 0.5945], ["Cl", "4c", 0.1052, 0.9907, 0.9445], ["Cl", "4c", 0.1248, 0.5749, 0.9177], ["Cl", "4c", 0.1383, 0.3355, 0.1033]], "relaxed_in": "r²SCAN+rVV10", "before_relaxation": {"source": "a measured one from the Crystallography Open Database", "space_group": "C2", "cell": {"a": 12.817, "b": 7.595, "c": 16.091, "beta": 109.81}, "sites": [["C", "4c", 0.0118, 0, 0.2299], ["C", "4c", 0.0139, 0.6418, 0.7463], ["C", "4c", 0.0441, 0.7471, 0.3257], ["C", "4c", 0.0478, 0.8945, 0.8419], ["C", "4c", 0.0583, 0.9276, 0.3141], ["C", "4c", 0.0598, 0.7152, 0.8293], ["C", "4c", 0.0956, 0.6558, 0.4139], ["C", "4c", 0.1212, 0.0492, 0.3897], ["C", "4c", 0.1851, 0.1915, 0.6696], ["C", "4c", 0.1946, 0.0135, 0.6557], ["C", "4c", 0.2064, 0.4784, 0.1903], ["C", "4c", 0.2162, 0.6548, 0.1753], ["C", "4c", 0.2283, 0.2632, 0.754], ["C", "4c", 0.249, 0.9029, 0.7257], ["H", "4c", 0.0205, 0.1195, 0.2214], ["H", "4c", 0.0217, 0.5219, 0.7383], ["H", "4c", 0.075, 0.3609, 0.603], ["H", "4c", 0.107, 0.2409, 0.546], ["H", "4c", 0.1644, 0.9675, 0.599], ["H", "4c", 0.18, 0.3839, 0.59], ["H", "4c", 0.1861, 0.7009, 0.1186], ["H", "4c", 0.2, 0.6909, 0.515], ["H", "4c", 0.2201, 0.3827, 0.7629], ["H", "4c", 0.2445, 0.2829, 0.2829], ["O", "4c", 0.0642, 0.5114, 0.4286], ["O", "4c", 0.0704, 0.1104, 0.4364], ["O", "4c", 0.175, 0.7451, 0.4688], ["O", "4c", 0.2198, 0.0829, 0.3943], ["N", "4c", 0.1312, 0.3059, 0.5941], ["Cl", "4c", 0.1043, 0.9913, 0.9439], ["Cl", "4c", 0.1268, 0.5799, 0.9171], ["Cl", "4c", 0.1367, 0.3383, 0.1033]]}}, "measured": ["Measured at 130 K: a = 12.817 Å, b = 7.595 Å, c = 16.091 Å and β = 109.81° (Smith et al., Acta Crystallographica E, 2009; COD 2222957). The relaxed volume is 3.0% smaller. In the measured cell, the relaxed fractional coordinates put every atom but H within 0.07 Å of its measured place, and every H within 0.28 Å. A measured place of H is often rough, above all where it was found with X-rays, which hardly see H and put it too near the atom that it is bonded to."], "notes_on_the_results": {"notes": ["DFT reaches this structure both by itself and after a learned potential has taken the relaxation's first steps. No distortion of lower symmetry was looked for, except any that an order of spins or orbitals brings, so the crystal may be unstable against one.", "The strongest bonds, judged by their lengths, form separate C₈H₃O₄Cl₂ and C₆H₇NCl groups, and the shortest contact between those is H–O at 1.42 Å. That joins two of one kind of part, and not parts of different kinds. Between atoms other than H it is O–O at 2.48 Å.", "No moments survive from a start with parallel spins.", "The band gap is direct, at Γ."]}, "run_times": {"relaxation_and_ground_state": ["The learned potential PET-MAD, first guess at the structure, which DFT may not use (64 atoms): 32 s on 4 vCPUs (Intel Xeon).", "r²SCAN+rVV10 single point, 2 runs (64 atoms, 15 k-points, spin-polarised): 19 to 22 s each on 16 vCPUs (AMD EPYC).", "r²SCAN+rVV10 relaxation, 4 runs (64 atoms): from 22 s (15 k-points, 4 steps) to 41 s (15 k-points, 12 steps) on 16 vCPUs, summing to 2.0 min.", "r²SCAN+rVV10 single point with band energies, 2 runs (64 atoms, 15 k-points): 18 s (bands at 13 k-points) and 44 s (bands at 50 k-points) on 16 vCPUs.", "Together these used 62 vCPU-minutes."]}}